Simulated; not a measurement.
{"formula": "Sr4BiAsO", "space_group": "I4mm", "property": "band gap under pressure", "method": {"name": "r²SCAN+rVV10, from cells of slightly less and more volume with the shape and atoms relaxed, at 0 K", "program": "dft", "known_error": "In our tests of r²SCAN on nine mostly stiff crystals without moments, the gap's dE/d ln V was on average 1.0 eV from the measured one and its dE/dP 7 meV per GPa, though a soft crystal's error per GPa can be many times that."}, "notes": ["The slopes leave out spin–orbit coupling, which can change them.", "The remaining notes are on the crystal's structure and ground state.", "Without spin–orbit coupling, the gap in r²SCAN+rVV10 of a compound of Pb, Bi or Po can be far wider than the real one, as it is in PbTe and Bi₂Te₃.", "With spin–orbit coupling a gap in r²SCAN+rVV10 is usually too narrow, so it needn't be nearer the real one than the gap without."], "values": {"gap_slope_with_pressure_meV_per_GPa": -28.5, "gap_slope_with_log_volume_eV": 1.27, "least_direct_gap_slope_with_log_volume_eV": 1.34, "hydrostatic_bulk_modulus_GPa": 44.5}, "structure": {"cell": {"a": 4.888, "c": 17.271}, "sites": [["Sr", "2a", 0, 0, 0], ["Sr", "2a", 0, 0, 0.3514], ["Sr", "4b", 0, 0.5, 0.1586], ["Bi", "2a", 0, 0, 0.8036], ["As", "2a", 0, 0, 0.5315], ["O", "2a", 0, 0, 0.143]], "relaxed_in": "r²SCAN+rVV10", "starting_structure": "a calculated one, made by putting other elements into a structure from the Materials Project or the Crystallography Open Database and relaxing it with the learned potential PET-OMat"}, "ground_state": {"method": "r²SCAN+rVV10", "program": "dft", "energy_above_hull_meV_per_atom": 0, "band_gap_eV": 1.42, "band_gap_with_spin_orbit_eV": 1.03, "magnetic_order": "none"}, "notes_on_the_results": {"notes": ["With 2% less and more volume (steps of 0.02 in ln V), and the shape and atoms relaxed, the pressure changes by +0.93 and −0.85 GPa, which is a bulk modulus of 44.5 GPa. Each 1% of volume changes a by 0.30% and c by 0.40%.", "The r²SCAN+rVV10 gap changes by −26 meV when squeezed and by +24 meV when stretched, so dE/d ln V is 1.27 eV and dE/dP is −28.5 meV per GPa.", "The least direct gap changes by −28 meV when squeezed and by +26 meV when stretched, so its dE/d ln V is 1.34 eV and its dE/dP is −30.1 meV per GPa."]}, "run_times": {"this_property": ["r²SCAN+rVV10 relaxation in a fixed cell, 5 runs (7 atoms, 243 k-points): from 7 s (1 step) to 15 s (5 steps) on 16 vCPUs (AMD EPYC), summing to 54 s.", "r²SCAN+rVV10 single point with band energies, 3 runs (7 atoms, 75 k-points): from 17 s (bands at 30 k-points) to 17 s (bands at 27 k-points) on 4 vCPUs (AMD EPYC), summing to 51 s.", "Together these used 18 vCPU-minutes."]}}